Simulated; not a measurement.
{"formula": "Pb2NiNpO8", "space_group": "Cmmm", "property": "Mössbauer parameters", "of": {"nucleus": "237Np"}, "method": {"name": "r²SCAN", "program": "dft", "known_error": "In our tests its isomer shifts missed 6 measured ones by 6 mm/s on average, of a range of 92."}, "notes": ["The parameters are for atoms at rest. They are calculated with harder PAW data than usual. Velocities are for the γ ray of 59.54 keV. They are calculated without the U, on the structure and in the magnetic order that r²SCAN+U gave. The coupling is eQVzz, for the ground level's tabulated quadrupole moment Q of +3886 mb (Stone, IAEA, INDC(NDS)-0833, 2021).", "The isomer shift is against NpAl₂, from the density at the nucleus by a straight line that is fitted to the measured shifts of 6 sites. So few sites, of which only one is in a metal, make the known error itself unsure. The one of Np(VI) was missed by 16 mm/s when it was left out of the fit. We haven't compared this nucleus's calculated couplings with measured ones.", "Spin–orbit coupling is left out, which can move the gradients at and beside Pb and Np. In our tests it moved some heavy elements' by next to nothing, and Bi's in Bi₂Se₃ by over half.", "The gradients are those of the magnetic state, whose order, uneven filling of the orbitals or slight distortion can give a site a gradient or an asymmetry that the structure's symmetry forbids.", "The line was fitted to shifts from −57 to +35 mm/s, so one outside that range may be further off.", "The remaining notes are on the crystal's structure and ground state.", "The ground state's moments on neptunium are the spins alone, without the orbital moments that spin–orbit coupling brings. The real moments on neptunium, and their order, may be quite different, or they may vanish.", "In our tests on oxides, the gap in r²SCAN with a U missed measured ones by 0.5 eV on average, and was about as often too wide as too narrow.", "With spin–orbit coupling a gap in r²SCAN+U is usually too narrow, so it needn't be nearer the real one than the gap without.", "r²SCAN+U can choose the wrong magnetic order, or give one to a crystal that really has none."], "caution": "The crystal's structure or ground state is in some doubt; see the notes after the results.", "values": {"sites": {"Np": {"isomer_shift_mm_per_s": -60, "quadrupole_coupling_mm_per_s": null}}}, "structure": {"cell": {"a": 7.054, "b": 7.083, "c": 6.457}, "sites": [["Pb", "4k", 0, 0, 0.241], ["Ni", "2b", 0.5, 0, 0], ["Np", "2c", 0.5, 0, 0.5], ["O", "4g", 0.2052, 0, 0], ["O", "4h", 0.1932, 0, 0.5], ["O", "8n", 0, 0.3158, 0.2609]], "relaxed_in": "r²SCAN+U (U = 2.4 eV on Ni and 1 eV on Np)", "starting_structure": "a calculated one from the Alexandria database"}, "ground_state": {"method": "r²SCAN+U", "program": "dft", "energy_above_hull_meV_per_atom": 47, "magnetic_order": "antiferromagnetic"}, "notes_on_the_results": {"notes": ["At Np the calculation gives a quadrupole coupling eQVzz of +62.17 mm/s, from Vzz = +31.8 along b and η = 0.90, with Vzz in 10²¹ V/m².", "No quadrupole coupling is given as a value, since the f shell may be partly filled, and this calculation can't be relied on for which of its orbitals are filled.", "No hyperfine field is given, since at Np it usually comes mostly from the 5f electrons' orbital moment, which needs spin–orbit coupling.", "The remaining notes are on the crystal's structure and ground state.", "The electrons with a U may settle in several states, and this is the lowest that a search found in this cell."]}, "run_times": {"this_property": ["r²SCAN single point (24 atoms, 30 k-points, spin-polarised): 84 s on 4 vCPUs (Intel Xeon).", "r²SCAN single point (24 atoms, 120 k-points, spin-polarised): 75 s on 16 vCPUs (Intel Xeon).", "r²SCAN single point with electric field gradients (24 atoms, 120 k-points, spin-polarised, 800 eV cutoff): 3.5 min on 16 vCPUs (Intel Xeon).", "Together these used 82 vCPU-minutes."]}}